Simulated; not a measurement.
{"formula": "Ba2TiSeS3", "space_group": "Immm", "property": "band gap", "method": {"name": "HSE06, without phonons or spin–orbit coupling, but for the values that name the coupling", "program": "dft", "known_error": "In our tests on 27 semiconductors to which it gave under 1 eV, HSE06 missed the measured gap by 0.2 eV on average."}, "notes": ["The change that spin–orbit coupling makes to the gap is from HSE06 made self-consistent with it.", "Coordinates of k are in the reciprocal axes of the conventional cell."], "caution": "The crystal's structure or ground state is in some doubt; see the notes after the results.", "structure": {"cell": {"a": 4.739, "b": 4.936, "c": 15.728}, "sites": [["Ba", "4i", 0, 0, 0.3554], ["Ti", "2a", 0, 0, 0], ["Se", "2d", 0.5, 0, 0.5], ["S", "2b", 0, 0.5, 0.5], ["S", "4i", 0, 0, 0.1589]], "relaxed_in": "r²SCAN+rVV10", "starting_structure": "a calculated one from the Alexandria database"}, "values": {"band_gap_eV": 0.4, "gap_type": "indirect", "valence_top_at": "zone-boundary point k = (0.5, 0.5, 0.5)", "conduction_bottom_at": "Γ", "least_direct_gap_eV": 0.66, "least_direct_gap_at": "Γ", "band_gap_with_spin_orbit_eV": 0.4, "least_direct_gap_with_spin_orbit_eV": 0.61}, "ground_state": {"method": "r²SCAN+rVV10", "program": "dft", "energy_above_hull_meV_per_atom": 78, "band_gap_eV": 0.0, "magnetic_order": "none"}, "notes_on_the_results": {"notes": ["The remaining notes are on the crystal's structure and ground state.", "The ground state's bands, in r²SCAN+rVV10, touch or overlap only slightly, and that functional can close a real gap."]}, "run_times": {"this_property": ["HSE06 single point with band energies, 4 runs (7 atoms): from 17 s (72 k-points, bands at 2 k-points) to 27 s (128 k-points, bands at 4 k-points) on 16 vCPUs (AMD EPYC), summing to 81 s.", "HSE06 single point, 2 runs (7 atoms): 12 s (72 k-points) and 17 s (128 k-points) on 16 vCPUs (AMD EPYC).", "r²SCAN+SOC single point with band energies (7 atoms, 147 k-points, with a search for the band edges over many further k-points): 16 s on 16 vCPUs (AMD EPYC).", "HSE06+SOC single point with band energies, 2 runs (7 atoms, 72 k-points): 1.8 min (bands at 4 k-points) and 1.9 min (bands at 1 k-point) on 16 vCPUs (AMD EPYC).", "r²SCAN single point, 2 runs (7 atoms): 7 s (64 k-points) and 20 s (480 k-points) on 4 vCPUs (AMD EPYC).", "r²SCAN single point with band energies, 2 runs (7 atoms, 243 k-points): 10 s (bands at 220 k-points) and 18 s (bands at 692 k-points) on 16 vCPUs (AMD EPYC).", "r²SCAN single point with band energies (7 atoms, 243 k-points, bands at 9 k-points): 11 s on 4 vCPUs (AMD EPYC).", "Together these used 1.7 vCPU-hours."]}}